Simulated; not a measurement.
{"formula": "RhAuBi6", "space_group": "R-3", "property": "relaxed structure and formation energy", "method": {"name": "r²SCAN+rVV10", "program": "dft"}, "notes": ["The values with spin–orbit coupling rest on a further run, with no atom moved. All the others leave it out. In our tests on four compounds of Pb, formation energies lay 0.12 eV per atom below measured enthalpies on average without the coupling, and 0.03 below with it.", "The hull is built from a list of measured and predicted phases of these elements, in the same method. Most of those were relaxed by a learned potential and then loosely by DFT, which in a few left the potential's cell as it was.", "In our tests the cohesive energies of 22 transition metals missed by 0.4 eV per atom on average, and a compound carries its elements' errors in proportion.", "Without spin–orbit coupling, which lowers free atoms of Tl, Pb, Bi and Po, the cohesive energy is too high.", "The states at the Fermi level are averaged over about 0.1 eV.", "The formation energy is relative to fcc Rh, fcc Au and rhombohedral Bi.", "Our list of phases has no other structure of this formula, so none was compared."], "values": {"formation_energy_eV_per_atom": -0.007, "energy_above_hull_meV_per_atom": 81, "cohesive_energy_eV_per_atom": 3.12, "band_gap_eV": 0.0, "states_at_fermi_level_per_eV_per_atom": 0.49, "unenhanced_sommerfeld_coefficient_mJ_per_K2_per_mol_of_atoms": 1.17, "density_g_per_cm3": 11.53, "volume_Å3_per_atom": 27.98, "magnetic_order": "none", "formation_energy_with_spin_orbit_eV_per_atom": 0.017, "band_gap_with_spin_orbit_eV": 0.0, "states_at_fermi_level_with_spin_orbit_per_eV_per_atom": 0.46, "dimensions_of_bonding": 3, "is_polar": false, "nearest_neighbours_Å": {"Rh–Bi": 2.71, "Au–Bi": 2.9}, "neighbours": {"Rh": "6 Bi at 2.71 Å [octahedron]", "Au": "6 Bi at 2.90 Å [octahedron, angles 79 to 101°]", "Bi": "1 Rh at 2.71 Å, 1 Au at 2.90 Å and 1 Bi at 3.13 Å"}, "lowest_mixture_of_other_formulas": [{"formula": "AuBi2", "space_group": "Pa-3", "share_of_atoms": 0.375, "formation_energy_eV_per_atom": -0.003, "structure_is_by_analogy": true}, {"formula": "RhBi2", "space_group": "P2_1/c", "share_of_atoms": 0.375, "formation_energy_eV_per_atom": -0.232, "structure_is_from": "the Materials Project"}, {"formula": "Bi", "share_of_atoms": 0.25}], "energy_above_that_mixture_meV_per_atom": 81}, "structure": {"cell": {"a": 6.779, "c": 16.875}, "sites": [["Rh", "3a", 0, 0, 0], ["Au", "3b", 0, 0, 0.5], ["Bi", "18f", 0.0333, 0.3073, 0.7549]], "relaxed_in": "r²SCAN+rVV10", "before_relaxation": {"source": "a calculated one from the Alexandria database", "space_group": "R-3", "cell": {"a": 6.988, "c": 16.23}, "sites": [["Rh", "3a", 0, 0, 0], ["Au", "3b", 0, 0, 0.5], ["Bi", "18f", 0.0225, 0.3, 0.7496]]}}, "notes_on_the_results": {"notes": ["DFT reaches this structure both by itself and after a learned potential has taken the relaxation's first steps. No distortion of lower symmetry was looked for, except any that an order of spins or orbitals brings, so the crystal may be unstable against one.", "No moments survive from a start with parallel spins."], "on_the_method": {"known_error": "On compounds with a large volume per atom in our tests, it missed measured formation enthalpies by 0.06 eV per atom and volumes by 1.7% on average. Its competing phases and elements may have used any of our builds. Put on one zero, their energies agreed within 0.13 meV per atom in nine of ten, but about one magnetic run in fifty ended in another state."}}, "run_times": {"relaxation_and_ground_state": ["The learned potential PET-MAD, first guess at the structure, which DFT may not use (8 atoms): 9 s on 4 vCPUs (AMD EPYC).", "r²SCAN+rVV10 single point, 3 runs (8 atoms): from 9 s to 20 s (both of those: 50 k-points, spin-polarised) on 4 vCPUs (Intel Xeon), summing to 38 s.", "r²SCAN+rVV10 single point, 2 runs (8 atoms): 4 s (162 k-points, spin-polarised, light settings) and 5 s (432 k-points) on 16 vCPUs (AMD EPYC).", "r²SCAN+rVV10 relaxation (8 atoms, 6×6×6 k-mesh, 7 steps): 7 s on 16 vCPUs (AMD EPYC).", "r²SCAN+rVV10 relaxation (8 atoms, 4×4×4 k-mesh, 5 steps): 19 s on 4 vCPUs (Intel Xeon).", "r²SCAN+rVV10 single point with band energies (8 atoms, 6×6×6 k-mesh, bands at 172 k-points): 12 s on 16 vCPUs (Intel Xeon).", "r²SCAN+rVV10 single point with density of states (8 atoms, 98 k-points, 784-point k-mesh for the density of states): 5 s on 16 vCPUs (AMD EPYC).", "r²SCAN+rVV10+SOC single point with density of states (8 atoms, 98 k-points, 784-point k-mesh for the density of states): 14 s on 16 vCPUs (AMD EPYC).", "Together these used 17 vCPU-minutes."]}}